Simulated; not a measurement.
{"formula": "Rb5I4Br", "space_group": "I4/mmm", "property": "relaxed structure and formation energy", "method": {"name": "r²SCAN+rVV10", "program": "our DFT code"}, "notes": ["A learned potential took the relaxation's first steps, and DFT finished it. No distortion of lower symmetry was looked for, except any that an order of spins or orbitals brings, so the crystal may be unstable against one.", "The values with spin–orbit coupling rest on a further run, with no atom moved. All the others leave it out. In our tests on six compounds, our DFT code and VASP differed by 0.01 eV per atom on average in the coupling's effect on the formation energy.", "The hull is built from a list of measured and predicted phases of these elements, in the same method. Most of those were relaxed by a learned potential and then loosely by DFT, which in a few left the potential's cell as it was.", "A label such as Rb1 counts that element's sites, in the structure's order.", "The formation energy is relative to bcc Rb, solid I₂ and solid Br₂.", "The gap of a halide in r²SCAN+rVV10 is typically 25 to 35% too narrow, by our tests.", "With spin–orbit coupling a gap in r²SCAN+rVV10 is usually too narrow, so it needn't be nearer the real one than the gap without."], "values": {"formation_energy_eV_per_atom": -1.757, "energy_above_hull_meV_per_atom": 8, "cohesive_energy_eV_per_atom": 2.9, "band_gap_eV": 4.36, "gap_is_direct": true, "least_direct_gap_eV": 4.36, "density_g_per_cm3": 3.58, "volume_Å3_per_atom": 47.09, "magnetic_order": "none", "formation_energy_with_spin_orbit_eV_per_atom": -1.745, "band_gap_with_spin_orbit_eV": 4.05, "least_direct_gap_with_spin_orbit_eV": 4.05, "dimensions_of_bonding": 3, "is_polar": false, "nearest_neighbours_Å": {"Rb–Br": 3.46, "Rb–I": 3.58}, "neighbours": {"Rb1": "2 I at 3.58 Å and 4 Br at 3.61 Å [RbI₂Br₄ octahedron]", "Rb2": "6 I (4 at 3.61, 1 at 3.63 and 1 at 3.66 Å) [RbI₆ octahedron]", "Rb3": "1 Br at 3.46 Å and 5 I (4 at 3.62 and 1 at 3.69 Å) [RbBrI₅ octahedron]", "I1": "6 Rb (1 at 3.58, 4 at 3.62 and 1 at 3.63 Å)", "I2": "6 Rb (4 at 3.61, 1 at 3.66 and 1 at 3.69 Å)", "Br": "6 Rb (2 at 3.46 and 4 at 3.61 Å)"}, "lowest_mixture_of_other_formulas": [{"formula": "RbI", "space_group": "Fm-3m", "share_of_atoms": 0.8, "formation_energy_eV_per_atom": -1.71, "structure_is_from": "the Materials Project"}, {"formula": "RbBr", "space_group": "Pm-3m", "share_of_atoms": 0.2, "formation_energy_eV_per_atom": -1.985, "structure_is_from": "the Materials Project"}], "energy_above_that_mixture_meV_per_atom": 8}, "structure": {"cell": {"a": 5.111, "c": 36.045}, "sites": [["Rb", "2a", 0, 0, 0], ["Rb", "4e", 0, 0, 0.2002], ["Rb", "4e", 0, 0, 0.404], ["I", "4e", 0, 0, 0.0994], ["I", "4e", 0, 0, 0.3017], ["Br", "2b", 0, 0, 0.5]], "relaxed_in": "r²SCAN+rVV10", "before_relaxation": {"source": "a calculated one from the Alexandria database", "space_group": "I4/mmm", "cell": {"a": 5.224, "c": 36.87}, "sites": [["Rb", "2a", 0, 0, 0], ["Rb", "4e", 0, 0, 0.1996], ["Rb", "4e", 0, 0, 0.4043], ["I", "4e", 0, 0, 0.0992], ["I", "4e", 0, 0, 0.3011], ["Br", "2b", 0, 0, 0.5]]}}, "notes_on_the_results": {"notes": ["The RbBr in the mixture lies 3 meV per atom below its usual form, which is in space group Fm-3m (COD 9009737).", "Another structure of this formula, one from Alexandria in space group Immm, lies 3 meV per atom below the crystal, which counts as a tie, and has nearly the same volume.", "No moments survive from a start with parallel spins.", "The band gap is direct, at Γ."], "on_the_method": {"known_error": "On compounds with a large volume per atom in our tests, it missed measured formation enthalpies by 0.06 eV per atom and volumes by 1.7% on average. Its competing phases and elements may have used any of our builds. Put on one zero, their energies agreed within 0.13 meV per atom in nine of ten, but about one magnetic run in fifty ended in another state."}}, "run_times": {"relaxation_and_ground_state": ["The learned potential PET-MAD, first guess at the structure, which DFT may not use (10 atoms): 15 s on 4 vCPUs (AMD EPYC).", "Our DFT code, r²SCAN+rVV10 single point, 2 runs (10 atoms, 25 k-points): 11 s and 16 s (spin-polarised) on 4 vCPUs (Intel Xeon).", "Our DFT code, r²SCAN+rVV10 relaxation (10 atoms, 25 k-points, 5 steps): 21 s on 4 vCPUs (Intel Xeon).", "Our DFT code, r²SCAN+rVV10 relaxation (10 atoms, 81 k-points, 2 steps): 11 s on 16 vCPUs (Intel Xeon).", "Our DFT code, r²SCAN+rVV10 single point with band energies, 2 runs (10 atoms, 25 k-points): 9 s (bands at 3 k-points) and 26 s (bands at 29 k-points) on 4 vCPUs (Intel Xeon).", "Our DFT code, r²SCAN+rVV10+SOC single point with band energies, 2 runs (10 atoms, 25 k-points): 9 s (with a search for the band edges over many further k-points) and 10 s (bands at 7 k-points) on 16 vCPUs (Intel Xeon).", "Together these used 15 vCPU-minutes."]}}